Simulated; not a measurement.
{"formula": "ZnSiF6", "space_group": "R-3", "property": "band gap", "method": {"name": "HSE06, without phonons or spin–orbit coupling, but for the values that name the coupling", "program": "dft"}, "notes": ["Coordinates of k are in the reciprocal axes of the conventional cell."], "values": {"band_gap_eV": 8.6, "gap_type": "indirect", "valence_top_at": "zone-boundary point k = (0, 0.5, 1)", "conduction_bottom_at": "Γ", "least_direct_gap_eV": 8.77, "least_direct_gap_at": "Γ", "band_gap_with_spin_orbit_eV": 8.6}, "structure": {"cell": {"a": 4.873, "c": 12.89}, "sites": [["Zn", "3a", 0, 0, 0], ["Si", "3b", 0, 0, 0.5], ["F", "18f", 0.0342, 0.4015, 0.2424]], "relaxed_in": "r²SCAN", "starting_structure": "a calculated one, made by putting other elements into a structure from the Materials Project or the Crystallography Open Database and relaxing it with the learned potential PET-OMat"}, "ground_state": {"method": "r²SCAN", "program": "dft", "energy_above_hull_meV_per_atom": 0, "band_gap_eV": 6.86, "magnetic_order": "none"}, "notes_on_the_results": {"notes": ["Spin–orbit coupling doesn't change the gap in r²SCAN on this structure, and so is taken not to change HSE06's."], "on_the_method": {"known_error": "In our tests on 19 halides to which it gave over 6 eV, HSE06 was 2 eV narrower than the measured gap on average."}}, "run_times": {"this_property": ["HSE06 single point (8 atoms, 4×4×4 k-mesh): 6 s on 16 vCPUs (AMD EPYC).", "r²SCAN+SOC single point with band energies (8 atoms, 100 k-points, with a search for the band edges over many further k-points): 6 s on 16 vCPUs (AMD EPYC).", "Together these used 3.2 vCPU-minutes.", "Of these, the runs added for a study of the band edges with spin–orbit coupling (methods run: r²SCAN+SOC) used 96 vCPU-seconds.", "A calculation may also rest on runs that weren't added for it."]}}